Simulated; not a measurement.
{"formula": "Li2CaZrS4", "space_group": "P2/m", "property": "Bader charges", "method": {"name": "r²SCAN, with Bader's analysis of the density", "program": "our DFT code", "known_error": "In our tests on over 100 crystals, our DFT code's and VASP's mean charges of an element differed by 0.01 e in the median, and by about 0.3 e at most, in perchlorates, where our DFT code's match a calculation with all the electrons."}, "notes": ["A Bader charge is not an oxidation state: in a salt it's usually smaller, and in an alloy it also counts how the atoms share the space.", "Our own script averages the atoms' charges, and gives any maximum of the density on a bond between two like atoms of a non-metal or metalloid to those atoms.", "The remaining notes are on the crystal's structure and ground state.", "The gap in r²SCAN is typically 20 to 30% too narrow, by our tests."], "values": {"mean_charges_e": {"Li": 0.91, "Ca": 1.48, "Zr": 2.22, "S": -1.38}, "mean_basin_volumes_Å3": {"Li": 3.9, "Ca": 12.4, "Zr": 12.6, "S": 30.6}}, "structure": {"cell": {"a": 6.477, "b": 3.803, "c": 6.682, "beta": 109.39}, "sites": [["Li", "1a", 0, 0, 0], ["Li", "1f", 0, 0.5, 0.5], ["Ca", "1e", 0.5, 0.5, 0], ["Zr", "1g", 0.5, 0, 0.5], ["S", "2m", 0.2529, 0, 0.7274], ["S", "2n", 0.2562, 0.5, 0.2697]], "relaxed_in": "r²SCAN", "starting_structure": "a calculated one from the Alexandria database"}, "ground_state": {"method": "r²SCAN", "program": "our DFT code", "energy_above_hull_meV_per_atom": 50, "magnetic_order": "none"}, "run_times": {"this_property": ["Our DFT code, r²SCAN single point with Bader charges (8 atoms, 240 k-points): 22 s on 4 vCPUs (Intel Xeon)."]}}